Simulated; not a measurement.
{"formula": "Sc2MnAlC", "space_group": "P4/mmm", "property": "altermagnetism and spin splitting", "method": {"name": "r²SCAN", "program": "dft", "known_error": "Its classing of a given order agreed with a second analysis for all 137 antiferromagnets in our tests, so it is as sure as the calculated order and structure."}, "notes": ["In the calculated order, spins are opposed in all of the Mn–Mn pairs at 3.96 Å and in none at 4.51 Å. The real crystal's pattern can be another.", "The remaining notes are on the crystal's structure and ground state.", "r²SCAN can give a metal moments that are too large, or that the real one lacks, and can choose the wrong order."], "values": {"is_altermagnet": false, "largest_spin_moment_within_a_sphere_μB": 2.95}, "structure": {"cell": {"a": 4.506, "c": 3.955}, "sites": [["Sc", "2e", 0, 0.5, 0.5], ["Mn", "1a", 0, 0, 0], ["Al", "1c", 0.5, 0.5, 0], ["C", "1b", 0, 0, 0.5]], "relaxed_in": "r²SCAN", "starting_structure": "a calculated one from the Alexandria database"}, "ground_state": {"method": "r²SCAN", "program": "dft", "energy_above_hull_meV_per_atom": 4, "magnetic_order": "antiferromagnetic"}, "notes_on_the_results": {"notes": ["It isn't an altermagnet, since a translation takes one spin's atoms to the other's, which makes the two spins' bands the same at every k-point. None of the orders that were searched is one."]}}